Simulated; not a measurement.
{"material": "amorphous In₁₁Sn₇S₈₂", "nominal_atomic_percent": {"In": 11.0, "S": 82.0, "Sn": 7.0}, "how_its_cells_were_made": "A learned potential (a NEP) cooled 6 melts of about 100 atoms (starting temperature 1200 K) at 0.7 K/ps, under 0.3 GPa, and another, PET-MAD, annealed them. VASP, in r²SCAN+rVV10 without spin, then relaxed each glass's atoms and volume at 0 K. The melts were cooled under a load, which was chosen to bring six trial glasses near their measured densities. So fast a quench leaves more disorder than a real glass has, and the composition may really crystallise or unmix.", "cell": "Number 2 of 6. One cell's values scatter about the glass's.", "atoms_in_the_cell": {"In": 10, "S": 80, "Sn": 7}, "structure": {"method": "A learned potential's quench, last relaxed in r²SCAN+rVV10 by our DFT code.", "cubic_cell_side_angstrom": 13.586, "positions_angstrom": {"In": [[7.04, 8.46, 3.96], [4.75, 5.6, 12.69], [0.85, 8.59, 5.83], [5.82, 8.52, 0.65], [5.25, 9.04, 10.68], [6.43, 5.61, 6.28], [4.14, 9.43, 7.18], [5.54, 5.17, 2.79], [3.18, 8.66, 3.31], [2.63, 5.56, 5.51]], "S": [[6.11, 1.45, 12.31], [1.52, 10.0, 1.85], [2.74, 8.6, 10.66], [9.96, 8.55, 12.32], [2.46, 1.42, 5.9], [4.2, 1.36, 9.15], [0.31, 13.42, 2.13], [10.06, 11.58, 8.56], [8.47, 5.63, 9.62], [6.9, 3.85, 4.5], [10.53, 0.79, 12.04], [9.85, 3.94, 1.88], [3.64, 5.01, 10.53], [13.16, 3.62, 10.99], [7.29, 6.89, 2.03], [6.05, 0.8, 6.69], [4.77, 10.44, 12.82], [6.72, 3.15, 11.42], [7.64, 0.26, 9.6], [9.72, 2.64, 12.38], [3.94, 11.28, 8.9], [12.86, 10.24, 9.67], [6.48, 7.28, 12.06], [8.86, 13.38, 5.25], [11.74, 11.06, 0.14], [8.86, 2.63, 0.68], [3.33, 4.02, 3.66], [9.88, 9.97, 7.37], [12.69, 8.27, 9.02], [5.13, 1.11, 2.88], [1.68, 12.27, 11.03], [1.27, 7.03, 3.92], [11.8, 2.31, 6.38], [12.39, 0.95, 12.91], [7.3, 10.33, 9.92], [0.12, 7.85, 12.77], [12.66, 4.73, 12.62], [10.52, 3.83, 6.64], [0.64, 2.96, 1.3], [7.41, 13.54, 11.55], [2.46, 7.39, 7.47], [11.28, 5.17, 8.05], [3.49, 7.3, 0.7], [4.83, 7.05, 4.71], [9.9, 11.05, 0.93], [12.35, 8.15, 7.01], [0.12, 1.66, 11.54], [1.86, 2.63, 7.38], [11.29, 2.91, 2.99], [6.37, 10.63, 6.32], [10.49, 8.92, 4.29], [10.96, 7.38, 1.7], [12.83, 11.99, 6.64], [8.97, 10.18, 3.84], [13.08, 3.89, 2.76], [12.68, 0.0, 3.75], [8.68, 9.82, 13.17], [11.01, 10.9, 10.28], [10.3, 4.71, 9.79], [13.1, 13.53, 8.1], [0.37, 12.52, 5.07], [8.25, 7.29, 5.94], [10.27, 6.83, 13.48], [2.64, 10.23, 5.33], [5.66, 7.64, 8.36], [0.81, 4.24, 6.72], [4.45, 4.24, 7.05], [1.64, 1.42, 2.21], [8.07, 1.17, 6.54], [0.63, 5.92, 13.36], [8.41, 0.42, 3.33], [12.25, 9.81, 3.8], [5.34, 9.92, 2.75], [6.5, 13.23, 3.06], [3.26, 13.45, 11.82], [1.07, 11.38, 12.71], [11.46, 1.08, 8.1], [3.01, 1.6, 10.84], [7.49, 4.34, 8.33], [5.1, 3.9, 0.73]], "Sn": [[7.62, 9.01, 7.75], [1.52, 6.52, 9.73], [2.51, 9.33, 13.06], [12.81, 9.1, 1.34], [5.27, 3.55, 9.4], [6.15, 12.11, 8.43], [4.77, 2.46, 5.02]]}}, "density": {"method": "The volume that VASP's r²SCAN+rVV10 gave after the learned potential's quench.", "known_error": "It was about 4% under the measured density in 32 chalcogenide glasses and films.", "g_per_cm3": 3.01}, "thermal_conductivity": {"method": "Calculated by the harmonic theory of Allen and Feldman, in r²SCAN+rVV10 without spin, by our plane-wave PAW DFT code. That relaxed the cell's atoms again at its volume, to 0.003 eV/Å, and found its force constants by perturbation theory, at 300 eV and Γ. They were interpolated to 4×4×4 wavevectors. The long-ranged forces of the Born charges are left out in this cell, where the filled and empty levels at that k-point, which may be a defect's, lie within 0.5 eV, and the levels there are smeared by 0.05 eV. A mode's diffusivity sums its couplings to the others by the heat flux, and we gave that sum's delta function a Gaussian's standard deviation of 0.66 meV, which is four spacings of the lower half of the modes. The modes have Bose–Einstein statistics, and the structure is frozen at every temperature. Anharmonicity, the long free paths of sound waves, any electrons' heat and a film's interfaces are left out.", "known_error": "It usually reads low, and it failed its check on changes. For about 35 chalcogenide glasses and films at room temperature, it gave a median of about 0.75 of the measured value, and 0.6 to 1.15 for eight in ten. Most bulk selenides read about 0.7, as did Ge₂Sb₂Te₅, the best-measured film, while one laboratory's films and two Te-rich glasses mostly read high. It followed the changes among bulk Ge–Ga–Se glasses, but among like tellurides it did worse than assuming none. Other temperatures are unchecked, and many such glasses soften or crystallise below 600 K.", "cautions": ["Some of these results are doubtful; see the notes after them."], "at_300_k_w_per_m_k": 0.19, "along_x_y_and_z_at_300_k_w_per_m_k": [0.184, 0.165, 0.222], "by_temperature_w_per_m_k": {"100 K": 0.159, "150 K": 0.176, "200 K": 0.184, "250 K": 0.188, "300 K": 0.19, "400 K": 0.193, "500 K": 0.194, "600 K": 0.195}, "notes_on_the_results": {"cautions": ["In this cell, some interpolated modes away from Γ are imaginary, and are left out."]}}, "run_times": ["r²SCAN+rVV10 relaxation, perturbation theory and Allen–Feldman sums in our DFT code (97 atoms): 468 s on 16 vCPUs (AMD EPYC)."]}